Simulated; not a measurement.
{"formula": "FeH3", "space_group": "Pm-3m", "property": "relaxed structure and formation energy", "method": {"name": "r²SCAN", "program": "dft", "known_error": "On magnetic metals in our tests, it missed measured formation enthalpies by 0.08 eV per atom and volumes by 2% on average. Its competing phases and elements may have used any of our builds. Put on one zero, their energies agreed within 0.13 meV per atom in nine of ten, but about one magnetic run in fifty ended in another state."}, "notes": ["A learned potential took the relaxation's first steps, and DFT finished it. No distortion of lower symmetry was looked for, except any that an order of spins or orbitals brings, so the crystal may be unstable against one.", "The hull is built from a list of measured and predicted phases of these elements, in the same method. Most of those were relaxed by a learned potential and then loosely by DFT, which in a few left the potential's cell as it was.", "In our tests the cohesive energies of 22 transition metals missed by 0.4 eV per atom on average, and a compound carries its elements' errors in proportion.", "The states at the Fermi level are averaged over about 0.1 eV.", "The formation energy leaves out zero-point energy, which matters with so much hydrogen.", "Our list of phases has no other structure of this formula, so none was compared.", "The relaxed crystal is itself among the listed phases, one from the Materials Project.", "r²SCAN can give a metal moments that are too large, or that the real one lacks, and can choose the wrong order."], "caution": "Some of these results are doubtful; see the notes after them.", "values": {"formation_energy_eV_per_atom": 0.391, "energy_above_hull_meV_per_atom": 391, "cohesive_energy_eV_per_atom": 2.53, "band_gap_eV": 0.0, "states_at_fermi_level_per_eV_per_atom": 0.3, "unenhanced_sommerfeld_coefficient_mJ_per_K2_per_mol_of_atoms": 0.71, "density_g_per_cm3": 5.17, "volume_Å3_per_atom": 4.73, "magnetic_order": "antiferromagnetic", "kind_of_order_is_decided_in_this_method": true, "net_moment_μB_per_formula_unit": 0.0, "dimensions_of_bonding": 3, "is_polar": false, "nearest_neighbours_Å": {"Fe–H": 1.88}, "neighbours": {"Fe": "12 H at 1.88 Å and 6 Fe at 2.66 Å [FeH₁₂ cuboctahedron]", "H": "4 Fe at 1.88 Å"}, "lowest_mixture_of_other_formulas": [{"formula": "H2", "share_of_atoms": 0.75}, {"formula": "Fe", "share_of_atoms": 0.25}], "energy_above_that_mixture_meV_per_atom": 391}, "structure": {"cell": {"a": 2.664}, "sites": [["Fe", "1a", 0, 0, 0], ["H", "3c", 0, 0.5, 0.5]], "relaxed_in": "r²SCAN", "before_relaxation": {"source": "a calculated one from the Open Quantum Materials Database", "space_group": "Pm-3m", "cell": {"a": 2.592}, "sites": [["Fe", "1a", 0, 0, 0], ["H", "3c", 0, 0.5, 0.5]]}}, "notes_on_the_results": {"notes": ["Through its 12 H, Fe shares faces with 6 Fe, and corners with 12 Fe.", "The formation energy is relative to ferromagnetic bcc Fe and H₂ molecules.", "In its magnetic order, a distortion strains the crystal by up to 1.6%, which is averaged out in the structure that is given."]}, "run_times": {"relaxation_and_ground_state": ["r²SCAN single point, 18 runs: from 3 s (4 atoms, 2,916 k-points, light settings) to 10 s (8 atoms, 2,106 k-points, spin-polarised) on 4 vCPUs, summing to 94 s.", "r²SCAN single point, 2 runs (16 atoms, 864 k-points, spin-polarised, light settings): 6 to 8 s each on 16 vCPUs (AMD EPYC).", "r²SCAN relaxation, 2 runs (4 atoms, spin-polarised): 6 s (2,048 k-points, 4 steps) and 8 s (2,000 k-points, 5 steps) on 4 vCPUs.", "r²SCAN relaxation, 4 runs (spin-polarised): from 7 s (4 atoms, 11,664 k-points, 5 steps) to 9 s (8 atoms, 980 k-points, 8 steps) on 16 vCPUs (AMD EPYC), summing to 32 s.", "r²SCAN single point, 3 runs (spin-polarised, light settings): from 6 s (4 atoms, 2,916 k-points) to 15 s (4 atoms, 2,662 k-points) on 4 vCPUs (Intel Xeon), summing to 27 s.", "r²SCAN single point with band energies (8 atoms, 2,106 k-points, bands at 469 k-points, spin-polarised): 7 s on 16 vCPUs (AMD EPYC).", "Together these used 23 vCPU-minutes."]}}